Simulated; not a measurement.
{"formula": "RbMoF6", "space_group": "Immm", "property": "refractive index and optical absorption", "method": {"name": "r²SCAN+U by independent particles, moved to HSE06's gap, without excitons, local fields, phonons or spin–orbit coupling", "program": "dft", "known_error": "We have no test on magnets, and in our tests on 54 other crystals with direct gaps over 1.2 eV, it missed the refractive index measured below the gap by 3% on average."}, "notes": ["In a magnet one shift for all transitions is crude, and those within an ion's own shell, which colour many such crystals, are missing.", "The onsets share the error of HSE06's gap. In our one test on a magnet of a 4d or 5d metal HSE06's gap was about 2 eV wider than the measured one, and in 44 magnetic insulators of 3d metals it missed by 0.7 eV on average.", "Coordinates of k are in the reciprocal axes of the conventional cell.", "The remaining notes are on the crystal's structure and ground state.", "The gap in r²SCAN+U may be too narrow, but a U on Mo or W can also open a gap in a crystal that is really a metal.", "r²SCAN+U can choose the wrong magnetic order, or give one to a crystal that really has none.", "A U can give moments to a compound with one d electron that really has none, as it does the metal SrVO₃, and VO₂, whose ions really pair.", "With a U, an order of the d orbitals can distort a crystal far more than it really does."], "caution": "The crystal's structure or ground state is in some doubt; see the notes after the results.", "structure": {"cell": {"a": 6.537, "b": 6.775, "c": 9.372}, "sites": [["Rb", "2a", 0, 0, 0], ["Mo", "2c", 0.5, 0.5, 0], ["F", "4i", 0, 0, 0.2964], ["F", "8n", 0.3016, 0.299, 0]], "relaxed_in": "r²SCAN+U (U = 2.7 eV on Mo)", "starting_structure": "a guess, made by putting other elements into another crystal's structure, and relaxing or resizing it with learned potentials"}, "values": {"refractive_index_at_long_wavelengths": 1.39, "electronic_permittivity": 1.94, "refractive_index_at_589_nm": 1.41, "refractive_index_at_589_nm_by_polarisation": {"along a": 1.41, "along b": 1.42, "along c": 1.41}, "birefringence_at_long_wavelengths": 0.01, "birefringence_at_589_nm": 0.009, "abbe_number": null, "onset_of_direct_absorption_at_1_per_μm_eV": 5.78, "onset_above_band_gap_eV": 3.55, "onset_of_direct_absorption_at_10_per_μm_eV": 5.81, "direct_absorption_at_589_nm_per_μm": 0, "efficiency_of_an_ideal_solar_cell_0.5_μm_thick_by_direct_absorption_percent": 0.5}, "ground_state": {"method": "r²SCAN+U", "program": "dft", "energy_above_hull_meV_per_atom": 33, "magnetic_order": "ferromagnetic", "kind_of_order_is_decided_in_this_method": false}, "notes_on_the_results": {"notes": ["Every transition is moved up by 0.55 eV, which makes the least direct gap 2.23 eV, as in HSE06. That is also its band gap.", "The transition across r²SCAN+U's least direct gap, at the zone-boundary point k = (0, 0, 1), is forbidden or nearly so: its Kane energy 2|p|²/m is under 0.01 eV. No transition at that point up to 3.0 eV higher has a mean Kane energy of 1 eV.", "Direct absorption that is under 1 per μm, but can still matter in a thick piece, begins at the least direct gap of 2.23 eV.", "The polarisations' onsets lie close together: their spread, from where one reaches 1 per μm to where all do, is 0.04 eV.", "Up to 9 eV, the mean ε₂, smoothed by 0.1 eV, has 6 peaks, of which the lowest in energy and the most prominent are 1.5 at 5.9 eV, 2.5 at 6.3 eV, 2.3 at 6.8 eV and 1.3 at 7.3 eV.", "The mean index rises by 0.0103 from 656 to 486 nm, for an Abbe number of 39.8, which doesn't count, since the crystal absorbs at or near those wavelengths.", "Sunlight (AM1.5G) offers 10.1 mA/cm² above the band gap of 2.23 eV, of which a film 500 nm thick on a mirror, with no reflection at its front, absorbs 0.3. With only the radiative loss of a perfect absorber with that gap, a film's efficiency would be 0.5%.", "The remaining notes are on the crystal's structure and ground state.", "The crystal's relaxation began in space group Fm-3m with 8 atoms in the primitive cell, and didn't keep that symmetry.", "The crystal lies 33 meV per atom above another structure of this formula, one built by analogy with a form of RbCrF₆, in space group P-1.", "The magnetic order is undecided, since the lowest states are too close to rank with confidence."]}, "run_times": {"this_property": ["HSE06 single point with band energies (8 atoms, 45 k-points, bands at 5 k-points, spin-polarised): 15 s on 16 vCPUs (AMD EPYC).", "r²SCAN+U single point with independent-particle optics (8 atoms, 192 k-points, 76 bands, k·p interpolation between the k-points, spin-polarised): 71 s on 4 vCPUs (Intel Xeon).", "r²SCAN+U single point with independent-particle optics (8 atoms, 192 k-points, 1 k-point for the optics, 20 empty bands, spin-polarised): 43 s on 4 vCPUs (Intel Xeon).", "Together these used 12 vCPU-minutes."]}}